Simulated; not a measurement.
{"formula": "Rb2NaNi2F7", "space_group": "I4/mmm", "property": "effective masses", "method": {"name": "r²SCAN+U without spin–orbit coupling or phonons, as the bare bands' conductivity masses, averaged over each edge's carriers at 300 K", "program": "The DFT code and BoltzTraP2 26.3.1"}, "notes": ["A carrier's mass is the harmonic mean over directions.", "The distance to the next band is the least at one k-point, among the states within 0.1 eV of the edge.", "The moments are held in their order, which a real crystal may have lost at 300 K. Another order, even of nearly the same energy, can halve or double a heavy mass.", "Values are capped at 50 mₑ. A heavier mass is only rough, and the interpolation's noise can make it far too light.", "These masses can depend strongly on the U, and with the same U two codes differed by a quarter in one of our tests. Real carriers in such a crystal may hop as small polarons, which are left out.", "The remaining notes are on the crystal's structure and ground state.", "In our tests on five chlorides and bromides, the gap in r²SCAN with a U was up to 1.5 eV too narrow. We have tested no fluoride, whose gap may be several eV too narrow.", "r²SCAN+U can choose the wrong magnetic order, or give one to a crystal that really has none."], "caution": "Some of these results are doubtful; see the notes after them.", "structure": {"cell": {"a": 4.017, "c": 21.52}, "sites": [["Rb", "4e", 0, 0, 0.183], ["Na", "2a", 0, 0, 0], ["Ni", "4e", 0, 0, 0.409], ["F", "2b", 0, 0, 0.5], ["F", "4e", 0, 0, 0.3156], ["F", "8g", 0, 0.5, 0.0873]], "relaxed_in": "r²SCAN+U (U = 2.4 eV on Ni)", "starting_structure": "a calculated one from the Alexandria database"}, "values": {"electron_mass_mₑ": 4.5, "electron_masses_by_direction_mₑ": {"in the ab plane": 3.0, "along c": "over 50"}, "electron_density_of_states_mass_mₑ": 8.1, "effective_density_of_conduction_states_at_300_K_per_cm3": 5.7e+20, "distance_to_the_next_conduction_band_of_its_spin_eV": 0.0, "hole_mass_mₑ": "over 50", "hole_masses_by_direction_mₑ": {"in the ab plane": 40, "along c": "over 50"}, "hole_density_of_states_mass_mₑ": 34, "effective_density_of_valence_states_at_300_K_per_cm3": 5.1e+21, "distance_to_the_next_valence_band_of_its_spin_eV": 0.0}, "ground_state": {"method": "r²SCAN+U", "program": "dft", "energy_above_hull_meV_per_atom": 44, "magnetic_order": "antiferromagnetic"}, "notes_on_the_results": {"notes": ["Electrons: 2.97 mₑ in the ab plane and 1500 along c, with a harmonic mean of 4.46. Their density-of-states mass, with all bands and valleys, is 8.06 mₑ. Two bands of one spin meet at the edge, to within 5 meV.", "Holes: 39.8 mₑ in the ab plane and 2000 along c, with a harmonic mean of 59. Their density-of-states mass, with all bands and valleys, is 34.4 mₑ. Two bands of one spin meet at the edge, to within 5 meV.", "The magnetic cell is twice as large as the crystal's primitive cell. That folds the bands, so the next band can be the same one, brought from another wavevector."], "on_the_method": {"known_error": "We have no test on magnets or on bands as narrow as its electrons' and holes', whose masses depend strongly on the functional and the U, and whose real carriers often hop as small polarons."}}, "run_times": {"this_property": ["r²SCAN+U single point with band energies, 5 runs (24 atoms, 160 k-points, spin-polarised): from 16 s (bands at 1 k-point) to 1.9 min (bands at 320 k-points) on 16 vCPUs, summing to 4.9 min.", "BoltzTraP2, band interpolation and Boltzmann transport (24 atoms, 28 bands, 184 irreducible k-points): 8 s on 4 vCPUs (Intel Xeon).", "Together these used 79 vCPU-minutes."]}}